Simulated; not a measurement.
{"formula": "Sc2S3", "space_group": "Fddd", "property": "point defect", "of": {"defect": "P on S's site", "site": ["S", "32h", 0.1166, 0.3702, 0.2056]}, "method": {"name": "DD-RSH-CAM supercell at one k-point, with the atoms held where r²SCAN left them after a search in PBEsol, and corrected for its size", "program": "VASP 6.6.1, with our DFT code for the band gap and the permittivities, and pydefect 0.10.1 for the correction", "known_error": "Four deep acceptors' levels were 0.4 to 1.2 eV deeper than measured."}, "notes": ["Only the nearest neighbours are listed, so longer bonds may be left out.", "The remaining notes are on the crystal's structure and ground state.", "The gap in r²SCAN is typically 20 to 30% too narrow, by our tests."], "caution": "Some of these results are doubtful; see the notes after them.", "values": {"host_band_gap_eV": 2.37, "stable_charges": [3, 1, 0, -1], "transition_levels": [{"charges": "+3/+1", "above_valence_band_eV": 0.95, "below_conduction_band_eV": 1.43}, {"charges": "+1/0", "above_valence_band_eV": 1.06, "below_conduction_band_eV": 1.31}, {"charges": "0/-1", "above_valence_band_eV": 1.07, "below_conduction_band_eV": 1.31}]}, "structure": {"origin_choice": 2, "cell": {"a": 7.414, "b": 10.418, "c": 22.121}, "sites": [["Sc", "16g", 0.125, 0.125, 0.0414], ["Sc", "16g", 0.125, 0.125, 0.3775], ["S", "16e", 0.3654, 0.125, 0.125], ["S", "32h", 0.1166, 0.3702, 0.2056]], "relaxed_in": "r²SCAN", "starting_structure": "a calculated one from the Materials Project"}, "ground_state": {"method": "r²SCAN", "program": "our DFT code", "energy_above_hull_meV_per_atom": 0, "magnetic_order": "none"}, "notes_on_the_results": {"notes": ["Charges from +3 to −1 were calculated, in a supercell of 60 atoms whose images lie 10.4 Å apart. There, at one mean-value k-point, away from Γ, VASP relaxed 17 defect structures with PBEsol, and then, with r²SCAN, the best at each charge that the defect held. A relaxation stops, often at its first step in the second functional, once it is predicted to gain under 4 meV more in the first or 8 meV in the second, and that gain is counted. One that runs out of steps may have up to 50 meV left. The size correction (after Kumagai and Oba) uses a static permittivity of 19 to 20 by axis. Of two sites it is on the one that is lowest at a charge of −1, by 0.08 eV in PBEsol. Its other charges were started only there, and on another site its levels may differ.", "VASP then ran DD-RSH-CAM on six of the defect's structures and on the perfect cell, with the atoms held. Those are the states that were stable in r²SCAN or might become so, and the hybrid hasn't tested any other charge. The valence-band top is the perfect cell's highest level, moved by r²SCAN's step from its k-point to the true top, and the gap of 2.4 eV is DD-RSH-CAM's by our DFT code. DD-RSH-CAM's share of exact exchange falls from 100% at short range to 14% at long range, which is the inverse of the crystal's electronic permittivity, and is half way between at 0.4 Å.", "As the Fermi level rises through the gap, the defect's charge goes from +3 to +1, then 0, then −1. (+3/+1) lies 0.95 eV above the valence-band top and 1.43 eV below the conduction-band bottom. It takes more than one electron at once (negative U), and there the charge +2 lies 0.69 eV higher. (+1/0) lies 1.06 eV above the valence-band top and 1.31 eV below the conduction-band bottom. (0/−1) lies 1.07 eV above the valence-band top and 1.31 eV below the conduction-band bottom.", "Counting from the valence-band top, the study from r²SCAN's energies, in HSE06's gap of 2.0 eV, has (+3/0) at 0.70 eV; (0/−1) at 0.78 eV. That puts (+3/0) 1.29 eV and (0/−1) 1.21 eV below HSE06's conduction-band bottom.", "At a charge of −1, it has 4 Sc at 2.56 Å, where S had 4 Sc at 2.56 to 2.61 Å. At a charge of 0, with one unpaired electron and 58% of the atoms' spin on one P, it has 4 Sc at 2.61 to 2.64 Å, where S had 4 Sc at 2.56 to 2.61 Å. At a charge of +1, it has 1 S at 2.25 Å and 4 Sc at 2.52 to 2.74 Å, where S had 4 Sc at 2.56 to 2.61 Å, and lies 0.6 Å off the site, and one S atom has moved 0.7 Å towards the defect's site. At a charge of +3, it has 2 S at 2.14 Å and 1 Sc at 2.77 Å, where S had 4 Sc at 2.56 to 2.61 Å (of which 3 Sc are now 2.94 to 3.96 Å away), and lies 1.9 Å off the site, and one Sc atom has moved 1.8 Å away from the defect's site.", "The charge 0 is stable by only 0.01 eV, which is within this method's error, so it may not be stable at all."]}, "run_times": {"this_property": ["Our DFT code, r²SCAN DFPT permittivity and Born charges with their ground state (20 atoms, 48 k-points, further k-points of its own for the field's response): 58 s on 16 vCPUs (AMD EPYC).", "Our DFT code, RPA@r²SCAN dielectric matrix at one q-point with its ground state (20 atoms, 3 k-points, 1,782 empty bands, 150 eV screening cutoff): 56 s on 16 vCPUs (AMD EPYC).", "Our DFT code, DD-RSH-CAM single point (20 atoms, 48 k-points): 2.7 min on 32 vCPUs (AMD EPYC).", "Our DFT code, r²SCAN single point (20 atoms, 24 k-points): 10 s on 4 vCPUs (AMD EPYC).", "Our DFT code, HSE06 single point (20 atoms, 48 k-points): 1.7 min on 32 vCPUs (AMD EPYC).", "Our DFT code, r²SCAN single point with band energies (20 atoms, 63 k-points, bands at 4 k-points): 13 s on 4 vCPUs (AMD EPYC).", "Our DFT code, r²SCAN DFPT Γ-point phonons, permittivity and Born charges with their ground state (20 atoms, 48 k-points, further k-points of its own for the field's response): 70 s on 16 vCPUs (AMD EPYC).", "pydefect, finite-size charge corrections, 29 runs: 2 to 5 s each on 4 vCPUs (AMD EPYC), summing to 79 s.", "Its runs, timed or not, include those on the perfect crystal, and the semilocal search for the defect's structures."]}}